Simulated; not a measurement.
{"formula": "GdRu2SiC", "space_group": "Cmcm", "property": "dilute substitutional solute", "of": {"solute": "Al"}, "method": {"name": "r²SCAN supercell, relaxed in a fixed cell and corrected for its strain", "program": "dft", "known_error": "In pure non-magnetic metals, plain r²SCAN missed 22 measured heats of solution by 0.13 eV on average and up to 0.5, 32 changes of volume by 0.6 Å³ and up to 3.8, with transition metals' the worst, and 18 bindings with a vacancy by 0.07 eV and up to 0.2, and all three heats at saturation were 0.3 to 0.7 eV too high; no compound was checked; no magnet was checked in this functional."}, "notes": ["The remaining notes are on the crystal's structure and ground state.", "r²SCAN can choose the wrong magnetic order in a metal."], "caution": "Some of these results are doubtful; see the notes after them.", "structure": {"cell": {"a": 3.835, "b": 11.052, "c": 7.133}, "sites": [["Gd", "4c", 0, 0.4509, 0.25], ["Ru", "8f", 0, 0.1642, 0.0574], ["Si", "4c", 0, 0.7297, 0.25], ["C", "4a", 0, 0, 0]], "relaxed_in": "r²SCAN", "starting_structure": "a measured one from the Crystallography Open Database"}, "values": {"replaces": "Si", "heat_of_solution_from_its_element_eV": -1.25, "chemical_potential_of_the_replaced_atom_for_that_heat_from_its_element_eV": -2.25, "heat_of_solution_at_saturation_eV": 0.18, "change_of_volume_Å3_per_solute_atom": 3.3}, "ground_state": {"method": "r²SCAN", "program": "dft", "energy_above_hull_meV_per_atom": 0, "magnetic_order": "antiferromagnetic"}, "notes_on_the_results": {"notes": ["One atom of Al took the place of one of Si or Ru or C or Gd in an antiferromagnetic supercell of 80 atoms that repeats every 10.7 Å, and the atoms were relaxed in the fixed cell. Each of four unlike sites was calculated.", "Its heat of solution on Si is −1.25 eV, counted from fcc Al (space group Fm-3m), so dissolving it gives off heat. That is for the growth of the host that favours the solute most, with a chemical potential, counted from the element at 0 K, of −2.25 eV for Si, in equilibrium with elemental Ru, solid GdRu₂ (structure by analogy) and solid Gd₇Ru₄C₉ (structure by analogy). The heat would be −0.49 eV on Ru, 1.92 eV on C and 2.17 eV on Gd, in the growth that favours each. So those differences needn't be site preferences. The Al prefers the site of Si to that of Ru by 1.20 eV where the host is grown poorest in Si, the site of Ru to that of Si by 0.01 eV where it is poorest in Ru, the site of Si to that of Ru by 0.92 eV where it is poorest in C, and the site of Si to that of Ru by 0.35 eV where it is poorest in Gd. At saturation the heat on Si is 0.18 eV, with chemical potentials, counted from the elements at 0 K, of −1.42 eV for Al and −2.25 eV for Si, in equilibrium with elemental Ru, solid RuAl from the Materials Project, solid GdRu₂ (structure by analogy) and solid Gd₇Ru₄C₉ (structure by analogy). That heat depends on how stable solid GdRu₂ and solid Gd₇Ru₄C₉ really are, for which only a predicted structure was used. The higher the heat at saturation, the less dissolves.", "With the Al on Si, relaxing moves the nearest atoms: 6 Ru by 0.05 Å outwards. The Al stays on the site, and as nearest neighbours has 6 Ru at 2.51 to 2.54 Å. By the cell's stress and the host's bulk modulus, each atom of Al would swell the crystal by 3.3 Å³, or 22% of a mean atom's volume. The Al has next to no moment.", "On Ru the Al would change the volume by +0.9 Å³, and has 1 C at 1.99 Å. On C it would change the volume by +13.2 Å³, and has 2 Ru at 2.25 Å. On Gd it would change the volume by −1.8 Å³, ends 0.81 Å off the site, and has 2 Si at 2.58 Å, 6 Ru at 2.77 to 2.80 Å and 4 C at 2.94 Å.", "No site between the atoms was calculated. Each cell was relaxed again after the Al had been pushed 0.3 Å off its place, so that no symmetry could hold it. That lowered the cell's energy by 0.06 eV for the lone Al on C, and the results above are for that form. A lower form may still have been missed. Zero-point motion and the entropy of vibrations are left out."]}, "run_times": {"this_property": ["Choice of a supercell: 2 s on 16 vCPUs (AMD EPYC).", "r²SCAN single point, 5 runs (spin-polarised): from 81 s (20 atoms, 480 k-points) to 14 min (80 atoms, 120 k-points) on 16 vCPUs (Intel Xeon), summing to 33 min.", "r²SCAN single point, 3 runs (80 atoms, 120 k-points, spin-polarised): 12 to 16 min each on 32 vCPUs (Intel Xeon), summing to 41 min.", "r²SCAN relaxation in a fixed cell, 13 runs (80 atoms, 12 k-points, spin-polarised): from 2.0 min (4 steps) to 6.8 min (6 steps) on 16 vCPUs, summing to 60 min.", "Together these used 47 vCPU-hours.", "Its runs, timed or not, include those on the perfect crystal, but not any shared ones behind its elements' energies and its competing phases."]}}